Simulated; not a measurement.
{"formula": "CsLiLaCl5", "space_group": "C2/c", "property": "relaxed structure and formation energy", "method": {"name": "r²SCAN+rVV10", "program": "dft"}, "notes": ["A learned potential took the relaxation's first steps, and DFT finished it. No distortion of lower symmetry was looked for, except any that an order of spins or orbitals brings, so the crystal may be unstable against one.", "The hull is built from a list of measured and predicted phases of these elements, in the same method. Most of those were relaxed by a learned potential and then loosely by DFT, which in a few left the potential's cell as it was.", "A label such as Cl1 counts that element's sites, in the structure's order.", "The formation energy is relative to bcc Cs, bcc Li, double hcp La and Cl₂ molecules.", "Our list of phases has no other structure of this formula, so none was compared.", "The gap of a halide in r²SCAN+rVV10 is typically 25 to 35% too narrow, by our tests."], "structure": {"cell": {"a": 8.963, "b": 12.444, "c": 10.189, "beta": 110.49}, "sites": [["Cs", "4e", 0, 0.3546, 0.25], ["Li", "4e", 0, 0.6887, 0.25], ["La", "4a", 0, 0, 0], ["Cl", "4e", 0, 0.0869, 0.25], ["Cl", "8f", 0.105, 0.2024, 0.6113], ["Cl", "8f", 0.1887, 0.4233, 0.929]], "relaxed_in": "r²SCAN+rVV10", "before_relaxation": {"source": "a calculated one from the Alexandria database", "space_group": "C2/c", "cell": {"a": 9.393, "b": 12.665, "c": 10.591, "beta": 113.57}, "sites": [["Cs", "4e", 0, 0.343, 0.25], ["Li", "4e", 0, 0.6902, 0.25], ["La", "4a", 0, 0, 0], ["Cl", "4e", 0, 0.0732, 0.25], ["Cl", "8f", 0.0943, 0.2022, 0.6077], ["Cl", "8f", 0.1943, 0.4296, 0.9097]]}}, "values": {"formation_energy_eV_per_atom": -2.483, "energy_above_hull_meV_per_atom": 89, "cohesive_energy_eV_per_atom": 4.13, "band_gap_eV": 5.11, "gap_is_direct": true, "least_direct_gap_eV": 5.11, "density_g_per_cm3": 2.85, "volume_Å3_per_atom": 33.27, "magnetic_order": "none", "dimensions_of_bonding": 3, "is_polar": false, "nearest_neighbours_Å": {"Li–Cl": 2.38, "La–Cl": 2.77, "Cs–Cl": 3.33}, "neighbours": {"Cs": "9 Cl (5 at 3.33 to 3.42 and 4 at 3.95 to 4.26 Å) and 1 Li at 4.16 Å", "Li": "4 Cl (2 at 2.38 and 2 at 2.44 Å) [LiCl₄ tetrahedron, angles 101 to 117°]", "La": "6 Cl (2 at 2.77 and 4 at 2.79 Å) [LaCl₆ octahedron, angles 85 to 95°]", "Cl1": "2 La at 2.77 Å (134° apart) and 1 Cs at 3.33 Å", "Cl2": "1 Li at 2.38 Å, 1 La at 2.79 Å and 2 Cs at 3.40 and 3.95 Å", "Cl3": "1 Li at 2.44 Å, 1 La at 2.79 Å and 2 Cs at 3.42 and 4.26 Å"}, "lowest_mixture_of_other_formulas": [{"formula": "Cs2LaCl5", "space_group": "Pnma", "share_of_atoms": 0.5, "formation_energy_eV_per_atom": -2.646, "structure_is_from": "the Materials Project"}, {"formula": "LaCl3", "space_group": "P6_3/m", "share_of_atoms": 0.25, "formation_energy_eV_per_atom": -2.871, "structure_is_from": "the Materials Project"}, {"formula": "LiCl", "space_group": "Fm-3m", "share_of_atoms": 0.25, "formation_energy_eV_per_atom": -2.126, "structure_is_from": "the Materials Project"}], "energy_above_that_mixture_meV_per_atom": 89}, "notes_on_the_results": {"notes": ["Through its 4 Cl, Li shares corners with 4 La. Through its 6 Cl, La shares corners with 4 Li and 2 La (La–Cl–La 134°). That count leaves out Cs.", "No moments survive from a start with parallel spins.", "The band gap is direct, at Γ."], "on_the_method": {"known_error": "On compounds with a large volume per atom in our tests, it missed measured formation enthalpies by 0.06 eV per atom and volumes by 1.7% on average. Its competing phases and elements may have used any of our builds. Put on one zero, their energies agreed within 0.13 meV per atom in nine of ten, but about one magnetic run in fifty ended in another state."}}, "run_times": {"relaxation_and_ground_state": ["The learned potential PET-MAD, first guess at the structure, which DFT may not use (16 atoms): 9 s on 4 vCPUs (Intel Xeon).", "r²SCAN+rVV10 single point, 2 runs (16 atoms): 8 s (3×3×3 k-mesh, spin-polarised) and 11 s (84 k-points) on 16 vCPUs (Intel Xeon).", "r²SCAN+rVV10 relaxation (16 atoms, 3×3×3 k-mesh, 5 steps): 9 s on 16 vCPUs (Intel Xeon).", "r²SCAN+rVV10 single point with band energies, 2 runs (16 atoms, 3×3×3 k-mesh): 8 s (bands at 34 k-points) and 15 s (bands at 51 k-points) on 16 vCPUs (Intel Xeon).", "Together these used 14 vCPU-minutes."]}}